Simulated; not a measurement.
{"formula": "Hf2Ni2Rh4C", "space_group": "I4/mmm", "property": "optical response and colour of a metal", "method": {"name": "r²SCAN", "program": "dft", "known_error": "In our tests on 21 metals, its reflectance near 633 nm missed the measured one by 4 percentage points in the median, but by 19 to 28 in copper, TiN and AuAl₂, and in an earlier test by 38 in VN."}, "notes": ["The spectrum is that of independent particles, without local fields or spin–orbit coupling. The free electrons' damping isn't calculated, but taken as 0.1 eV. The transitions between bands are smeared by 0.1 eV, and their lifetimes, which would smooth peaks and dips, are left out.", "A reflectance is a flat surface's at normal incidence, and the colour is that of its mirror reflection in daylight. They and ε are means over polarisations. The film is free-standing and has that mean ε, and the sunlight is AM1.5G. The sphere is far smaller than the wavelength, and a value for a range is a mean over photon energy."], "caution": "Some of these results are doubtful; see the notes after them.", "structure": {"cell": {"a": 5.653, "c": 7.534}, "sites": [["Hf", "4d", 0, 0.5, 0.25], ["Ni", "4e", 0, 0, 0.2508], ["Rh", "8h", 0.2538, 0.2538, 0], ["C", "2a", 0, 0, 0]], "relaxed_in": "r²SCAN", "starting_structure": "a guess, made by putting other elements into another crystal's structure, and relaxing or resizing it with learned potentials"}, "values": {"unscreened_plasma_energy_of_free_electrons_eV": null, "polarisation_of_plasmon_and_onset": "none, as they are those of the mean ε", "lowest_plasmon_eV": null, "interband_onset_eV": null, "reflectance_percent": {"450 nm": 53, "550 nm": 55, "633 nm": 56, "650 nm": 56}, "permittivity_at_633_nm": {"ε1": 14, "ε2": 32}, "interband_ε2": {"0.5 eV": 27, "0.75 eV": 27, "1 eV": 27, "1.25 eV": 33, "1.5 eV": 28, "2 eV": 31, "3 eV": 20, "5 eV": 13}, "colour_CIELAB": {"L*": 79, "a*": 0, "b*": 2, "C*": 2}, "sunlight_absorbed_by_an_opaque_piece_percent": 45, "daylight_through_a_10_nm_film_percent": 15, "width_of_hyperbolic_range_eV": 0.0, "absorption_of_a_small_sphere_in_water_um2_per_um3": {"400 to 700 nm": 9.3, "700 to 1350 nm": 2.8}, "mean_interband_ε2_from_800_to_2500_nm": 29}, "ground_state": {"method": "r²SCAN", "program": "dft", "energy_above_hull_meV_per_atom": 0, "magnetic_order": "none"}, "notes_on_the_results": {"notes": ["In this method it is a semimetal, whose few free carriers depend on how the Fermi level is smeared. Their plasma energy comes out about 0.9 eV (1.0 across c and 0.8 along c), which is too rough to count as a value, and the plasmon gets none either.", "Up to 8 eV, the mean ε₂ of the transitions between bands has local peaks of 33 at 1.3 eV and 32 at 2.0 eV. It is already over 1 at 0.3 eV, the lowest energy that is looked at, so no onset is given.", "At 633 nm, depending on the polarisation, it reflects 55% across c and 60% along c, a contrast of 5 points.", "The absorption of a small sphere of it in water has no strong, clear peak between 0.5 and 5 eV, but rises to 37 μm² per μm³ by 5 eV. The sphere's plasmon needs ε₁ near −3.5 and a small ε₂.", "From 4.56 eV to 4.90 eV, ε₁ is negative for one polarisation and positive for another, and that is the widest of several such stretches. But to count as hyperbolic it has to be larger in size than ε₂ in both, and no such range is 0.05 eV wide. Within that stretch it comes nearest at 4.76 eV, where ε is −0.82 + 12i across c and 1.2 + 13i along c."]}, "run_times": {"this_property": ["r²SCAN single point with independent-particle optics (9 atoms, 8×8×8 k-mesh, 162 bands, k·p interpolation between the k-points): 2.2 min on 4 vCPUs (AMD EPYC)."]}}